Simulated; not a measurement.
{"formula": "LiTlNd2Mo4O16", "space_group": "C2/c", "property": "doping limits", "method": {"name": "r²SCAN supercells of the charged native defects, at one k-point, corrected for their size, and set against HSE06's band edges", "program": "VASP 6.6.1, with our DFT code for the band edges and the permittivity, and pydefect 0.10.1 for the correction", "known_error": "Where two crystals' limits differed by 0.75 eV or more, the one with the lower value had reached the higher measured carrier density in 26 of 26 p-type pairs, mostly against three oxides, and 36 of 47 n-type ones, and in wide gaps the limits can be too hopeful by 0.7 eV or more."}, "notes": ["A limit is the Fermi level at which the first of these native defects costs nothing, and says nothing of whether a dopant dissolves or is shallow.", "The remaining notes are on the crystal's structure and ground state.", "Nd is calculated as trivalent, with its 4f electrons held in the core, so their moment and levels are left out. Its PAW file is pslibrary's, regenerated with an added f projector that was set by agreement with VASP.", "The gap in r²SCAN is usually too narrow, but the 4f levels that are left out, above all Pr's and Tb's, can really lie inside a wide gap, and make the real one narrower still.", "The ground state's values with spin–orbit coupling are our DFT code's without it, plus the changes that VASP finds in r²SCAN, since our DFT code can't add it with our PAW files that hold 4f electrons in the core."], "structure": {"cell": {"a": 5.331, "b": 12.956, "c": 19.656, "beta": 93.43}, "sites": [["Li", "4e", 0, 0.1848, 0.25], ["Tl", "4e", 0, 0.4649, 0.25], ["Nd", "8f", -0.0001, 0.3536, 0.0337], ["Mo", "8f", 0.0127, 0.2474, 0.6495], ["Mo", "8f", 0.0168, 0.0621, 0.0929], ["O", "8f", 0.1024, 0.0936, 0.3298], ["O", "8f", 0.1263, 0.3635, 0.8296], ["O", "8f", 0.1509, 0.1658, 0.0431], ["O", "8f", 0.1704, 0.2611, 0.5694], ["O", "8f", 0.2222, 0.044, 0.6022], ["O", "8f", 0.231, 0.2119, 0.715], ["O", "8f", 0.235, 0.1561, 0.8651], ["O", "8f", 0.2452, 0.4802, 0.5401]], "relaxed_in": "r²SCAN", "starting_structure": "a calculated one from the Materials Project"}, "values": {"host_band_gap_eV": 3.81, "p_type_limit_above_valence_band_eV": null, "n_type_limit_below_conduction_band_eV": null, "growth_for_these_limits": "the best for each doping", "are_only_lower_bounds": true}, "ground_state": {"method": "r²SCAN", "program": "our DFT code", "energy_above_hull_meV_per_atom": 0, "magnetic_order_without_4f_moments": "none"}, "notes_on_the_results": {"notes": ["The limits are from vacancies of Li, Tl, Nd, Mo and O; the vacancy of a whole MoO₄ ion; interstitial Li, Tl, Nd, Mo and O; the antisites O on Li, O on Nd, O on Tl, O on Mo, Li on O, Nd on O, Nd on Li, Nd on Tl, Tl on O, Mo on O, Mo on Li, Mo on Nd, Mo on Tl, Li on Nd, Li on Mo, Nd on Mo and Tl on Nd. Of the sites of O, only three were calculated. Net charges are in brackets, with any spin. With its electrons paired, each is taken at its usual charges, or, if it has none, at growing charges of both signs, up to one that is too great for it, and beyond 4 only as far as its ions' full charges lead. Unpaired electrons are tried where one of those states has a level for them. A listed state needn't be the defect's stable one anywhere in the gap, and at a high charge may include carriers that the host traps beside it. No molecular ion was calculated as an interstitial. The supercell has 144 atoms, and its images lie 10.3 Å apart. There, at one mean-value k-point, away from Γ, VASP relaxed 209 defect structures with PBEsol, and then, with r²SCAN, each defect's best at each charge that it held. A relaxation stops, often at its first step in the second functional, once it is predicted to gain under 4 meV more in the first or 8 meV in the second, and that gain is counted. One that runs out of steps may have up to 50 meV left. The size correction (after Kumagai and Oba) uses a static permittivity of 11.8 to 16.1 by axis.", "Aligned by the mean electrostatic potential, HSE06's valence-band top lies 0.39 eV below r²SCAN's, and its conduction-band bottom 0.38 eV above r²SCAN's, whose gap is 3.05 eV with the supercell's settings. These values leave out spin–orbit coupling, which hardly changes the ground state's gap. The 4f electrons of Nd are held in the core, so any band edge, level or trapping that they would bring is left out. HSE06 can make a gap this wide too narrow, and both limits too hopeful. In our tests the limits were up to 0.7 eV too hopeful in main-group oxides and nitrides, and the gaps fell shortest in salts, while those of titanates and a tantalate were about right. The chemical potentials are bounded by the crystal's competing phases, calculated in our DFT code with r²SCAN at 0 K, and by O₂ at 1000 K and 1 bar, with free energies from CODATA and the NIST-JANAF tables. Any lower form of its own formula is ignored.", "p-type limit: not settled, since a calculation gave no energy for Mo on Tl (5+), which might pin first. The structures that did settle put it at 1.21 eV or more, counted from the valence-band top into the gap. With the Fermi level at that value, Nd on Tl (2+) costs nothing. This is with chemical potentials, counted from the elements at 0 K, of −3.40 eV for Li, −1.33 eV for Tl, −8.90 eV for Nd, −5.06 eV for Mo and −1.10 eV for O, in equilibrium with O₂ gas at 1000 K and 1 bar, solid Li₂MoO₄ from the Materials Project, solid TlNdMo₂O₈ from the Materials Project and solid Tl₂Mo₄O₁₃ from the Materials Project.", "In that growth, with the Fermi level at the valence-band top, the formation energies, in the order in which the donors would pin it, are −2.43 eV for Nd on Tl (2+), −1.81 eV for Nd on Li (2+), −0.82 eV for interstitial Li (+), −0.76 eV for interstitial Tl (+), −2.21 eV for interstitial Nd (3+), −1.45 eV for the O vacancy (2+), −2.55 eV for Mo on Li (4+, spin 1/2), −2.93 eV for Mo on Li (5+), −1.08 eV for the MoO₄ vacancy (2+), −1.61 eV for Li on O (3+), −1.01 eV for interstitial Tl (2+, spin 1/2), −1.49 eV for interstitial Tl (3+), −1.48 eV for Tl on O (3+), −1.35 eV for Nd on O (5+), −1.09 eV for interstitial Mo (6+), −0.80 eV for interstitial Mo (5+, spin 1/2), −0.19 eV for Tl on O (2+, spin 1/2), −0.01 eV for Mo on Nd (3+), 0.16 eV for Nd on O (4+, spin 1/2), 0.29 eV for Mo on O (7+, spin 1/2), 0.10 eV for Li on O (2+, spin 1/2), 0.93 eV for Mo on O (6+), 0.51 eV for interstitial Nd (2+, spin 1/2), 1.54 eV for Mo on O (5+, spin 1/2), 0.68 eV for Mo on Nd (2+, spin 1/2), 0.44 eV for Nd on Tl (+, spin 1/2), 0.48 eV for the O vacancy (+, spin 1/2), 2.71 eV for Mo on O (4+), 2.05 eV for Nd on O (3+), 2.47 eV for O on Li (3+), 1.20 eV for Nd on Li (+, spin 1/2), 3.92 eV for Mo on O (3+, spin 3/2), 3.30 eV for O on Li (2+, spin 1/2), 4.33 eV for Nd on O (2+, spin 1/2), 2.28 eV for Tl on O (+), 2.67 eV for Li on O (+, spin 1), 5.75 eV for Mo on O (2+, spin 1), 3.80 eV for O on Li (+), 3.85 eV for O on Tl (+), 7.12 eV for Nd on O (+, spin 1) and 7.90 eV for Mo on O (+, spin 1/2). For Mo on O (8+) there is only a rough estimate from PBEsol, by which it would pin the Fermi level later. Nd on Tl (2+) has 7 O at 2.43 to 2.65 Å, where Tl had 10 O at 2.77 to 3.18 Å (of which 3 O are now 3.55 to 3.59 Å away), and lies 0.5 Å off the site.", "n-type limit: not settled, since a calculation gave no energy for Li on Mo (5−), which might pin first. The structures that did settle put it at 0.42 eV or more, counted from the conduction-band bottom into the gap. With the Fermi level at that value, Li on Nd (2−) costs nothing. This is with chemical potentials, counted from the elements at 0 K, of −2.26 eV for Li, −0.19 eV for Tl, −5.48 eV for Nd, −0.92 eV for Mo and −2.70 eV for O, in equilibrium with solid Li₂MoO₄ from the Materials Project, solid TlNdMo₂O₈ from the Materials Project, solid MoO₂ from the Materials Project and solid Nd₂MoO₆ from the Materials Project.", "In that growth, with the Fermi level at the conduction-band bottom, the formation energies, in the order in which the acceptors would pin it, are −0.83 eV for Li on Nd (2−), −0.79 eV for Tl on Nd (2−), −0.88 eV for the Nd vacancy (3−), −0.26 eV for the Li vacancy (−), −0.44 eV for Nd on Mo (3−), −0.23 eV for interstitial O (2−), 0.16 eV for the Mo vacancy (6−), 0.10 eV for O on Li (3−), 0.08 eV for the Tl vacancy (−), 1.66 eV for the Nd vacancy (2−, spin 1/2), 1.71 eV for Nd on Mo (2−, spin 1/2), 3.36 eV for O on Nd (3−), 2.24 eV for O on Li (2−, spin 1/2), 5.83 eV for O on Mo (5−, spin 1/2), 1.49 eV for Tl on Nd (−, spin 1/2), 6.03 eV for O on Mo (4−), 2.03 eV for interstitial O (−, spin 1/2), 4.26 eV for Mo on O (2−), 7.31 eV for O on Mo (3−, spin 1/2), 2.46 eV for Tl on O (−), 5.25 eV for O on Nd (2−, spin 1/2), 3.17 eV for Li on O (−, spin 1), 4.03 eV for O on Tl (−), 4.22 eV for Mo on O (−, spin 1/2), 4.68 eV for Nd on O (−, spin 1), 4.95 eV for O on Li (−), 10.11 eV for O on Mo (2−) and 8.61 eV for O on Nd (−). Where a defect costs more at a greater charge, by these energies it never takes that charge with the Fermi level in the gap. For O on Nd (5−), O on Mo (6−), a lower form of Li on O (−, spin 1) and a lower form of Mo on O (2−) there is only a rough estimate from PBEsol, by which each would pin the Fermi level later. Li on Nd (2−) has 4 O at 2.02 to 2.38 Å, where Nd had 8 O at 2.37 to 2.57 Å (of which 4 O are now 2.87 to 3.22 Å away), and lies 0.7 Å off the site.", "Interstitial Mo (7+), O on Li (4+), O on Nd (+), O on Tl (3+), O on Tl (2+), O on Mo (2+) and O on Mo (+) are left out, since each doesn't hold that charge here, and takes electrons from the valence band or from distant atoms. O on Mo (8−), O on Mo (7−), Li on O (3−), Li on O (2−), Nd on O (3−), Nd on O (2−), Tl on O (3−), Tl on O (2−), Mo on O (4−) and Mo on O (3−) are left out, since each doesn't hold that charge here, and gives electrons to the conduction band or to distant atoms. O on Tl (3−) is left out, since it gave no energy, so a limit may in truth lie deeper in the gap. Whether a defect holds a charge was tested only in PBEsol or r²SCAN, so a state that is left out might be held with the Fermi level between r²SCAN's band edge and HSE06's. One of the runs for each of Nd on O (4+, spin 1/2), O on Nd (3−) and Nd on O (−, spin 1) gave no usable energy, so a cheaper form may have been missed."]}, "run_times": {"this_property": ["Our DFT code, r²SCAN single point, 2 runs (48 atoms): 14 s (20 k-points) and 26 s (75 k-points) on 16 vCPUs (Intel Xeon).", "Our DFT code, HSE06 single point with band energies (48 atoms, 12 k-points, bands at 2 k-points): 4.5 min on 32 vCPUs (Intel Xeon).", "Our DFT code, r²SCAN single point with band energies (48 atoms, 45 k-points, bands at 4 k-points): 31 s on 16 vCPUs (Intel Xeon).", "Our DFT code, r²SCAN DFPT Γ-point phonons, permittivity and Born charges with their ground state (48 atoms, 20 k-points, 72-point k-mesh for the field's response in a reduced basis): 1.8 h on 16 vCPUs (Intel Xeon).", "pydefect, finite-size charge corrections, 277 runs: 2 to 5 s each on 4 vCPUs, summing to 11 min.", "Its runs, timed or not, include those on the perfect crystal, and any on an element, but not those behind its hull of competing phases."]}}